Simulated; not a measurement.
{"formula": "MnBr2", "space_group": "P-3m1", "property": "lattice thermal conductivity", "of": {"temperature_K": 300}, "method": {"name": "the phonons' Boltzmann equation with three-phonon, four-phonon and isotope scattering but none by spins, and wave-like tunnelling between branches, on forces from r²SCAN+U+rVV10", "program": "The DFT code, phono3py 4.13 and FourPhonon 1.3, with our own scripts for the force constants", "known_error": "In our test of r²SCAN+rVV10 near 300 K on 14 crystals of layers or chains, and none of molecules, it was typically a factor of 1.4 from the measured value, and mostly too high. None of those was a metal or a magnet, or held hydrogen."}, "notes": ["The conductivity is a mean over directions, for the perfect lattice as it is at 0 K, whether or not that survives to this temperature.", "The force constants were fitted to the forces in 92 randomly displaced supercells, with Born charges found by perturbation theory with PBEsol+U, on the crystal as relaxed in that, with a U of 3.9 eV on Mn.", "Across weak bonds the value is the least sure: in three layered crystals, other random supercells moved it by 11 to 24%, and the ratio of the best direction to the worst by up to 37%.", "The forces are those of the antiferromagnetic state that was calculated, at 0 K. Heat that the spins carry is left out, and so is their scattering of phonons. That scattering would lower the lattice's part, above all where the spins are disordered. In our test at 300 K, MnF₂, MnO and MnTe, and NiO and Fe₂O₃ with a U, came out at 0.7 to 1.4 times their measured conductivities, but Cr₂O₃ at 3.4 times.", "The strongest bonds set the cubic forces' share, which says little of a loosely held atom.", "The carriers' medians are weighted by the heat that each mode carries, and that of the free path needn't be the product of the other two. These medians follow whichever modes still carry the heat, so more scattering can raise them.", "The carriers' speed along a direction is only its part that way, and the figures that name no direction are of the mean.", "Branches are counted from the lowest at each wavevector.", "The phonons' mesh has 5,733 wavevectors, and a listed mode's share of the heat is that of all its equivalent wavevectors together. The modes nearest Γ also stand for the longer waves that the mesh misses, so their shares, and those of the lowest frequencies, depend on the mesh.", "Tunnelling between branches is in the conductivity, and is left out of the shares of the heat and of the medians.", "The heat capacity and the diffusivity too are the vibrations' alone.", "Wavevectors q are in the reciprocal axes of the conventional cell.", "The remaining notes are on the crystal's structure and ground state.", "In our tests on five chlorides and bromides, the gap in r²SCAN with a U was up to 1.5 eV too narrow.", "r²SCAN+U+rVV10 can choose the wrong magnetic order, or give one to a crystal that really has none."], "caution": "Some of these results are doubtful; see the notes after them.", "values": {"conductivity_W_per_m_K": 2.8, "conductivity_by_axis_W_per_m_K": {"a": 3.8, "b": 3.8, "c": 0.71}, "isotopically_pure_conductivity_W_per_m_K": 2.8, "conductivity_in_100_nm_grains_W_per_m_K": 2.2, "conductivity_by_axis_within_one_100_nm_grain_W_per_m_K": {"a": 3.1, "b": 3.1, "c": 0.5}, "frequency_below_which_heat_is_carried_in_100_nm_grains_cm-1": {"50%": 58, "90%": 110}, "percent_of_heat_by_the_lowest_three_branches_in_100_nm_grains": 86, "lattice_thermal_diffusivity_mm2_per_s": 1.9, "isochoric_heat_capacity_MJ_per_m3_K": 1.49, "heat_carriers": {"median_free_path_nm": 13, "median_speed_km_per_s": 1.9, "median_lifetime_ps": 5.6, "percent_of_heat_capacity_that_carries_half_the_heat": 4.6}, "heat_carriers_along_the_best_direction": {"median_speed_km_per_s": 1.6, "median_lifetime_ps": 5.2, "percent_of_heat_capacity_that_carries_half_the_heat": 3.1}, "heat_carriers_along_the_worst_direction": {"median_speed_km_per_s": 1.2, "median_lifetime_ps": 21, "percent_of_heat_capacity_that_carries_half_the_heat": 0.27}, "frequency_below_which_heat_is_carried_cm-1": {"50%": 48, "90%": 101}, "percent_of_heat_by_frequency_cm-1": {"0 to 20": 17, "20 to 40": 24, "40 to 60": 17, "60 to 80": 20, "80 to 100": 11, "100 to 120": 4, "120 to 140": 1, "140 to 160": 1, "over 160": 5}, "percent_of_heat_by_branch": {"1": 20, "2": 35, "3": 34, "4": 3, "5": 3, "6": 0, "7 to 9": 5}, "modes_that_carry_the_most_heat": [{"branch": 3, "at": "q = (1/21, 0, 0)", "equivalent_wavevectors": 6, "frequency_cm-1": 18, "speed_km_per_s": 3.7, "lifetime_ps": 53, "percent_of_heat": 2.8}, {"branch": 3, "at": "q = (1/21, 0, 1/13)", "equivalent_wavevectors": 6, "frequency_cm-1": 18, "speed_km_per_s": 3.4, "lifetime_ps": 58, "percent_of_heat": 2.2}, {"branch": 2, "at": "q = (1/21, 0, 0)", "equivalent_wavevectors": 6, "frequency_cm-1": 10, "speed_km_per_s": 2.1, "lifetime_ps": 81, "percent_of_heat": 1.4}, {"branch": 3, "at": "q = (0, 0, 1/13)", "equivalent_wavevectors": 2, "frequency_cm-1": 10, "speed_km_per_s": 2.3, "lifetime_ps": 170, "percent_of_heat": 1.1}, {"branch": 3, "at": "q = (1/21, 1/21, 1/13)", "equivalent_wavevectors": 12, "frequency_cm-1": 31, "speed_km_per_s": 3.5, "lifetime_ps": 16, "percent_of_heat": 1.1}, {"branch": 2, "at": "q = (0, 1/21, 1/13)", "equivalent_wavevectors": 6, "frequency_cm-1": 11, "speed_km_per_s": 1.9, "lifetime_ps": 86, "percent_of_heat": 1.0}, {"branch": 3, "at": "q = (0, 1/21, 1/13)", "equivalent_wavevectors": 6, "frequency_cm-1": 19, "speed_km_per_s": 3.5, "lifetime_ps": 22, "percent_of_heat": 0.9}, {"branch": 1, "at": "q = (0, 1/21, 1/13)", "equivalent_wavevectors": 6, "frequency_cm-1": 10, "speed_km_per_s": 1.8, "lifetime_ps": 75, "percent_of_heat": 0.8}], "heat_capacity_weighted_anharmonic_linewidth_percent_of_frequency": 3.5, "cubic_forces_at_classical_thermal_displacements_percent_of_harmonic": 22, "four_phonon_percent_of_heat_carrying_phonons_scattering": 9, "tunnelling_percent_of_conductivity": 3}, "structure": {"cell": {"a": 3.861, "c": 6.243}, "sites": [["Mn", "1a", 0, 0, 0], ["Br", "2d", "1/3", "2/3", 0.243]], "relaxed_in": "r²SCAN+U+rVV10 (U = 1.7 eV on Mn)", "starting_structure": "a calculated one from the Materials Project"}, "ground_state": {"method": "r²SCAN+U+rVV10", "program": "dft", "energy_above_hull_meV_per_atom": 0, "magnetic_order": "antiferromagnetic"}, "notes_on_the_results": {"notes": ["The conductivity would be 11% higher without four-phonon scattering, and 6% lower in the relaxation-time approximation.", "Our own correction for the longest sound waves, which phono3py's mesh samples poorly, gives 5% of the conductivity.", "The grains' walls are taken to scatter every phonon. The conductivity in grains includes 0.08 W/(m K) of tunnelling, which was calculated again with the walls' scattering added to the modes' widths. The values by axis within one grain include tunnelling.", "Tunnelling isn't calculated again for the mean values without four-phonon scattering and with one isotope of each element, but is held at 0.08 W/(m K).", "By the fitted force constants, the lowest optical mode at Γ is 92 cm⁻¹, moving the atoms mostly perpendicular to c, with 100% of its kinetic energy on Br; and the lowest mode of the waves that double the cell, at A, is 21 cm⁻¹, moving the atoms mostly perpendicular to c, with 73% of its kinetic energy on Br and 27% on Mn. Under 40 cm⁻¹ the fit can be off by tens of cm⁻¹, and can hide a weak instability. A mode can be low because its atoms are heavy, so these shares needn't show which atom is held most loosely.", "A separate calculation of its harmonic spectrum, by frozen waves, found no imaginary mode at its own wavevectors."]}, "run_times": {"this_property": ["Drawing of randomly displaced supercells: 1 s on 4 vCPUs (Intel Xeon).", "r²SCAN+U+rVV10 single point, 58 runs (spin-polarised): from 6 s (30 atoms, 4 k-points) to 18 s (30 atoms, 10 k-points) on 16 vCPUs (AMD EPYC), summing to 9.3 min.", "r²SCAN+U+rVV10 single point, 38 runs (spin-polarised): from 9 s to 18 s (both of those: 24 atoms, 4 k-points) on 4 vCPUs (AMD EPYC), summing to 9.6 min.", "PBEsol+U single point (6 atoms, 72 k-points, spin-polarised): 7 s on 4 vCPUs (AMD EPYC).", "PBEsol+U relaxation (6 atoms, 72 k-points, spin-polarised, 7 steps): 13 s on 4 vCPUs (AMD EPYC).", "PBEsol+U relaxation (6 atoms, 300 k-points, spin-polarised, 3 steps): 7 s on 16 vCPUs (AMD EPYC).", "PBEsol+U single point with band energies, 2 runs (6 atoms, 300 k-points, spin-polarised): 9 s (bands at 12 k-points) and 16 s (bands at 55 k-points) on 4 vCPUs (AMD EPYC).", "PBEsol+U DFPT permittivity and Born charges with their ground state (6 atoms, 72 k-points, 72-point k-mesh for the field's response in a reduced basis, 200-point k-mesh for the sum of the electric susceptibility, spin-polarised): 84 s on 4 vCPUs (AMD EPYC).", "phono3py and FourPhonon, phonon Boltzmann transport with three-phonon scattering and randomly sampled four-phonon processes, after a fit of force constants to given forces (3 atoms, 5,733 three-phonon q-points): 7.4 min on 16 vCPUs (AMD EPYC).", "Together these used 5.3 vCPU-hours."]}}